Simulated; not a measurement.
{"material": "Si₀.₇₅Ge₀.₂₁₈₇₅Sn₀.₀₃₁₂₅/Si₀.₄₆₈₇₅Ge₀.₅₃₁₂₅ on Si₀.₅Ge₀.₅(001)", "family": "junctions of silicon, germanium and tin", "design": {"substrate": "Si0.5Ge0.5", "face": "001", "first": "Si0.75Ge0.21875Sn0.03125", "second": "Si0.46875Ge0.53125"}, "junction": "Si₀.₇₅Ge₀.₂₁₈₇₅Sn₀.₀₃₁₂₅/Si₀.₄₆₈₇₅Ge₀.₅₃₁₂₅ on Si₀.₅Ge₀.₅(001)", "substrate": "Si0.5Ge0.5", "face": "001", "method": "VASP. Each layer is strained to the substrate's lattice and relaxed in r²SCAN+rVV10. Its band edges are HSE06's, plus the shift that spin–orbit coupling gives the valence edge in r²SCAN. A superlattice of the two, relaxed in r²SCAN, lines them up. An alloy's conduction edge is the centre of its lowest unfolded valley. Its valence edge comes from the centre of its cell's three top levels, split again by the standard three-band formula, with its parents' calculated splitting under this strain and the cell's own strength of spin–orbit coupling.", "check_against_measurements": {"summary": "Against 19 measured junctions on (001), the barrier for holes missed by 0.10 eV on average, which passed narrowly. Most were measured by only one laboratory each, 17 have pure silicon as one side, and only three differ in tin, by up to 10%. The four barriers for electrons all join silicon to alloys with at most 35% germanium, so those in germanium-rich or tin alloys are unchecked, as are junctions of germanium with its tin alloys, the (110) face and the gaps.", "properties": {"barrier for holes": {"bar": "met", "least_change_taken_as_resolved": "0.2 eV"}, "barrier for electrons": {"bar": "missed, with only four measured junctions against the six needed, though those were 0.05 eV off on average", "least_change_taken_as_resolved": "0.2 eV"}}}, "limits": "The atoms are at rest and the interfaces abrupt. Each layer is taken as coherent and uniform, whether or not it could be grown so. This method's gaps are mostly too small, by up to about 0.3 eV in cubic III–V compounds, 0.5 in cubic II–VI ones and 0.9 in ZnO, so it can close a narrow gap that is really open. Against the centre of the top levels in cells of 256 atoms, in r²SCAN without spin–orbit coupling, an alloy's valence edge was mostly within 0.04 eV, but up to 0.12 too low in alloys of very unlike anions, whose highest, partly localised level lay up to 0.18 above it. The small cell also mixes the valleys, so the conduction edge can lie 0.3 eV above the cell's lowest level, and is then uncertain by about 0.1.", "definition": "A barrier is the step in energy that a carrier meets in passing from the first layer into the second, as the mean of the superlattice's two interfaces. For electrons it is the second layer's conduction edge less the first's, and for holes the first layer's valence edge less the second's.", "barriers_eV": {"HSE06": {"electrons": 0.227, "holes": -0.117}, "HSE06 with spin–orbit coupling": {"electrons": 0.227, "holes": -0.147}}, "alignment_as_calculated": "of type II, with electrons in the first layer and holes in the second, whose edges lie 0.74 eV apart, though its smaller barrier is near enough to zero for the method's error to change the type", "first_layer": {"material": "Si0.75Ge0.21875Sn0.03125", "cell": "one special quasirandom structure of 32 atoms", "unstrained_a_by_Vegards_law_A": 5.514, "mean_strain_in_plane_percent": 0.49, "strain_along_growth_axis_percent": -0.56, "mean_tensile_stress_in_plane_GPa": 1.0, "mean_bond_lengths_A": {"Ge–Ge": 2.43, "Ge–Sn": 2.563, "Si–Ge": 2.403, "Si–Si": 2.366, "Si–Sn": 2.526}, "band_gap_eV": {"HSE06": 0.917, "HSE06 with spin–orbit coupling": 0.885}, "HSE06_valleys_above_conduction_edge_eV": {"Δ": [0.14, 0.13, 0.0], "X": [0.25, 0.21, 0.1], "L": [0.79, 0.77, 0.76, 0.77], "Γ": [2.01]}, "splitting_of_top_two_valence_bands_from_its_parents_under_this_strain_eV": 0.047, "small_cells_own_highest_level_above_the_valence_edge_eV": -0.006, "structure_before_relaxing": {"cell_A": [[7.836, 0.0, 0.0], [0.0, 7.836, 0.0], [0.0, 0.0, 10.977]], "symbols": ["Si", "Si", "Si", "Si", "Si", "Si", "Ge", "Ge", "Si", "Si", "Si", "Ge", "Si", "Si", "Ge", "Si", "Ge", "Si", "Si", "Si", "Sn", "Ge", "Ge", "Si", "Si", "Si", "Si", "Si", "Si", "Si", "Si", "Si"], "positions_A": [[0.0, 0.0, 0.686], [1.959, 0.0, 2.058], [1.959, 1.959, 3.43], [0.0, 1.959, 4.803], [0.0, 0.0, 6.175], [1.959, 0.0, 7.547], [1.959, 1.959, 8.919], [0.0, 1.959, 10.291], [0.0, 3.918, 0.686], [1.959, 3.918, 2.058], [1.959, 5.877, 3.43], [0.0, 5.877, 4.803], [0.0, 3.918, 6.175], [1.959, 3.918, 7.547], [1.959, 5.877, 8.919], [0.0, 5.877, 10.291], [3.918, 0.0, 0.686], [5.877, 0.0, 2.058], [5.877, 1.959, 3.43], [3.918, 1.959, 4.803], [3.918, 0.0, 6.175], [5.877, 0.0, 7.547], [5.877, 1.959, 8.919], [3.918, 1.959, 10.291], [3.918, 3.918, 0.686], [5.877, 3.918, 2.058], [5.877, 5.877, 3.43], [3.918, 5.877, 4.803], [3.918, 3.918, 6.175], [5.877, 3.918, 7.547], [5.877, 5.877, 8.919], [3.918, 5.877, 10.291]]}, "structure_after_relaxing": {"cell_A": [[7.836, 0.0, 0.0], [0.0, 7.836, 0.0], [0.0, 0.0, 10.967]], "symbols": ["Si", "Si", "Si", "Si", "Si", "Si", "Ge", "Ge", "Si", "Si", "Si", "Ge", "Si", "Si", "Ge", "Si", "Ge", "Si", "Si", "Si", "Sn", "Ge", "Ge", "Si", "Si", "Si", "Si", "Si", "Si", "Si", "Si", "Si"], "positions_A": [[-0.005, -0.029, 0.727], [1.943, -0.004, 2.08], [1.939, 1.985, 3.4], [0.001, 1.969, 4.796], [0.02, 0.022, 6.162], [1.854, 0.0, 7.598], [1.963, 1.984, 8.917], [0.001, 1.98, 10.359], [0.0, 3.947, 0.727], [1.946, 3.922, 2.034], [1.966, 5.851, 3.383], [0.006, 5.87, 4.79], [-0.003, 3.899, 6.172], [1.959, 3.919, 7.491], [1.934, 5.853, 8.933], [-0.023, 5.854, 10.334], [3.922, -0.001, 0.695], [5.893, -0.0, 2.087], [5.9, 1.982, 3.405], [3.92, 2.078, 4.689], [3.9, -0.006, 6.124], [5.982, -0.028, 7.619], [5.868, 2.007, 8.938], [3.913, 1.987, 10.307], [3.918, 3.919, 0.698], [5.891, 3.918, 2.039], [5.874, 5.854, 3.389], [3.917, 5.758, 4.682], [3.921, 3.925, 6.14], [5.877, 3.943, 7.512], [5.897, 5.829, 8.953], [3.937, 5.848, 10.285]]}}, "second_layer": {"material": "Si0.46875Ge0.53125", "cell": "one special quasirandom structure of 32 atoms", "unstrained_a_by_Vegards_law_A": 5.548, "mean_strain_in_plane_percent": -0.13, "strain_along_growth_axis_percent": -0.17, "mean_tensile_stress_in_plane_GPa": 0.0, "mean_bond_lengths_A": {"Ge–Ge": 2.438, "Si–Ge": 2.395, "Si–Si": 2.359}, "band_gap_eV": {"HSE06": 1.027, "HSE06 with spin–orbit coupling": 0.965}, "HSE06_valleys_above_conduction_edge_eV": {"Δ": [0.04, 0.04, 0.0], "X": [0.16, 0.16, 0.11], "L": [0.4, 0.41, 0.41, 0.42], "Γ": [1.4]}, "splitting_of_top_two_valence_bands_from_its_parents_under_this_strain_eV": 0.012, "small_cells_own_highest_level_above_the_valence_edge_eV": 0.003, "structure_before_relaxing": {"cell_A": [[7.836, 0.0, 0.0], [0.0, 7.836, 0.0], [0.0, 0.0, 11.109]], "symbols": ["Ge", "Ge", "Ge", "Ge", "Si", "Si", "Si", "Ge", "Ge", "Si", "Ge", "Ge", "Si", "Ge", "Ge", "Ge", "Ge", "Si", "Si", "Si", "Si", "Ge", "Si", "Si", "Ge", "Ge", "Ge", "Si", "Si", "Si", "Ge", "Si"], "positions_A": [[0.0, 0.0, 0.694], [1.959, 0.0, 2.083], [1.959, 1.959, 3.472], [0.0, 1.959, 4.86], [0.0, 0.0, 6.249], [1.959, 0.0, 7.638], [1.959, 1.959, 9.026], [0.0, 1.959, 10.415], [0.0, 3.918, 0.694], [1.959, 3.918, 2.083], [1.959, 5.877, 3.472], [0.0, 5.877, 4.86], [0.0, 3.918, 6.249], [1.959, 3.918, 7.638], [1.959, 5.877, 9.026], [0.0, 5.877, 10.415], [3.918, 0.0, 0.694], [5.877, 0.0, 2.083], [5.877, 1.959, 3.472], [3.918, 1.959, 4.86], [3.918, 0.0, 6.249], [5.877, 0.0, 7.638], [5.877, 1.959, 9.026], [3.918, 1.959, 10.415], [3.918, 3.918, 0.694], [5.877, 3.918, 2.083], [5.877, 5.877, 3.472], [3.918, 5.877, 4.86], [3.918, 3.918, 6.249], [5.877, 3.918, 7.638], [5.877, 5.877, 9.026], [3.918, 5.877, 10.415]]}, "structure_after_relaxing": {"cell_A": [[7.836, 0.0, 0.0], [0.0, 7.836, 0.0], [0.0, 0.0, 11.077]], "symbols": ["Ge", "Ge", "Ge", "Ge", "Si", "Si", "Si", "Ge", "Ge", "Si", "Ge", "Ge", "Si", "Ge", "Ge", "Ge", "Ge", "Si", "Si", "Si", "Si", "Ge", "Si", "Si", "Ge", "Ge", "Ge", "Si", "Si", "Si", "Ge", "Si"], "positions_A": [[-0.035, 0.014, 0.716], [1.975, 0.004, 2.082], [1.99, 1.989, 3.484], [-0.026, 1.958, 4.867], [0.024, 0.012, 6.262], [1.974, 0.03, 7.588], [1.988, 1.932, 8.976], [0.0, 1.96, 10.33], [0.026, 3.906, 0.716], [1.976, 3.913, 2.083], [1.99, 5.846, 3.485], [-0.0, 5.877, 4.902], [-0.031, 3.905, 6.262], [1.973, 3.888, 7.588], [1.989, 5.908, 8.977], [-0.004, 5.878, 10.381], [3.953, 0.012, 0.657], [5.859, 0.03, 2.104], [5.846, 1.931, 3.484], [3.943, 1.958, 4.867], [3.895, 0.01, 6.21], [5.863, 0.025, 7.594], [5.848, 1.986, 8.976], [3.918, 1.96, 10.33], [3.891, 3.908, 0.657], [5.86, 3.889, 2.104], [5.847, 5.908, 3.485], [3.919, 5.877, 4.898], [3.95, 3.907, 6.21], [5.863, 3.891, 7.594], [5.847, 5.846, 8.977], [3.922, 5.878, 10.378]]}}, "superlattice_before_relaxing": {"cell_A": [[7.836, 0.0, 0.0], [0.0, 7.836, 0.0], [0.0, 0.0, 33.065]], "symbols": ["Si", "Si", "Si", "Si", "Si", "Si", "Ge", "Ge", "Si", "Si", "Si", "Ge", "Si", "Si", "Ge", "Si", "Ge", "Si", "Si", "Si", "Sn", "Ge", "Ge", "Si", "Si", "Si", "Si", "Si", "Si", "Si", "Si", "Si", "Si", "Si", "Si", "Si", "Si", "Si", "Si", "Ge", "Ge", "Si", "Si", "Si", "Si", "Si", "Si", "Si", "Ge", "Ge", "Ge", "Ge", "Si", "Si", "Si", "Ge", "Ge", "Si", "Ge", "Ge", "Si", "Ge", "Ge", "Ge", "Ge", "Si", "Si", "Si", "Si", "Ge", "Si", "Si", "Ge", "Ge", "Ge", "Si", "Si", "Si", "Ge", "Si", "Ge", "Ge", "Ge", "Ge", "Ge", "Si", "Ge", "Ge", "Ge", "Si", "Si", "Si", "Ge", "Ge", "Ge", "Si"], "positions_A": [[7.832, 7.807, 0.727], [1.943, 7.832, 2.08], [1.939, 1.985, 3.4], [0.001, 1.969, 4.796], [0.02, 0.022, 6.162], [1.854, 0.0, 7.598], [1.963, 1.984, 8.917], [0.001, 1.98, 10.359], [0.0, 3.947, 0.727], [1.946, 3.922, 2.034], [1.966, 5.851, 3.383], [0.006, 5.87, 4.79], [7.834, 3.899, 6.172], [1.959, 3.919, 7.491], [1.934, 5.853, 8.933], [7.813, 5.854, 10.334], [3.922, 7.835, 0.695], [5.893, 7.836, 2.087], [5.9, 1.982, 3.405], [3.92, 2.078, 4.689], [3.9, 7.83, 6.124], [5.982, 7.808, 7.619], [5.868, 2.007, 8.938], [3.913, 1.987, 10.307], [3.918, 3.919, 0.698], [5.891, 3.918, 2.039], [5.874, 5.854, 3.389], [3.917, 5.758, 4.682], [3.921, 3.925, 6.14], [5.877, 3.943, 7.512], [5.897, 5.829, 8.953], [3.937, 5.848, 10.285], [7.832, 7.807, 11.693], [1.943, 7.832, 13.047], [1.939, 1.985, 14.367], [0.001, 1.969, 15.763], [0.0, 3.947, 11.694], [1.946, 3.922, 13.001], [1.966, 5.851, 14.35], [0.006, 5.87, 15.757], [3.922, 7.835, 11.661], [5.893, 7.836, 13.054], [5.9, 1.982, 14.372], [3.92, 2.078, 15.655], [3.918, 3.919, 11.664], [5.891, 3.918, 13.005], [5.874, 5.854, 14.356], [3.917, 5.758, 15.649], [7.801, 0.014, 17.166], [1.975, 0.004, 18.532], [1.99, 1.989, 19.934], [7.81, 1.958, 21.317], [0.024, 0.012, 22.712], [1.974, 0.03, 24.038], [1.988, 1.932, 25.426], [0.0, 1.96, 26.78], [0.026, 3.906, 17.166], [1.976, 3.913, 18.533], [1.99, 5.846, 19.935], [7.836, 5.877, 21.352], [7.805, 3.905, 22.712], [1.973, 3.888, 24.038], [1.989, 5.908, 25.427], [7.832, 5.878, 26.831], [3.953, 0.012, 17.107], [5.859, 0.03, 18.554], [5.846, 1.931, 19.934], [3.943, 1.958, 21.317], [3.895, 0.01, 22.66], [5.863, 0.025, 24.044], [5.848, 1.986, 25.426], [3.918, 1.96, 26.78], [3.891, 3.908, 17.107], [5.86, 3.889, 18.554], [5.847, 5.908, 19.935], [3.919, 5.877, 21.348], [3.95, 3.907, 22.66], [5.863, 3.891, 24.044], [5.847, 5.846, 25.427], [3.922, 5.878, 26.827], [7.801, 0.014, 28.243], [1.975, 0.004, 29.609], [1.99, 1.989, 31.011], [7.81, 1.958, 32.393], [0.026, 3.906, 28.243], [1.976, 3.913, 29.609], [1.99, 5.846, 31.012], [7.836, 5.877, 32.428], [3.953, 0.012, 28.183], [5.859, 0.03, 29.63], [5.846, 1.931, 31.011], [3.943, 1.958, 32.393], [3.891, 3.908, 28.184], [5.86, 3.889, 29.631], [5.847, 5.908, 31.012], [3.919, 5.877, 32.424]]}, "superlattice_after_relaxing": {"cell_A": [[7.836, 0.0, 0.0], [0.0, 7.836, 0.0], [0.0, 0.0, 33.065]], "symbols": ["Si", "Si", "Si", "Si", "Si", "Si", "Ge", "Ge", "Si", "Si", "Si", "Ge", "Si", "Si", "Ge", "Si", "Ge", "Si", "Si", "Si", "Sn", "Ge", "Ge", "Si", "Si", "Si", "Si", "Si", "Si", "Si", "Si", "Si", "Si", "Si", "Si", "Si", "Si", "Si", "Si", "Ge", "Ge", "Si", "Si", "Si", "Si", "Si", "Si", "Si", "Ge", "Ge", "Ge", "Ge", "Si", "Si", "Si", "Ge", "Ge", "Si", "Ge", "Ge", "Si", "Ge", "Ge", "Ge", "Ge", "Si", "Si", "Si", "Si", "Ge", "Si", "Si", "Ge", "Ge", "Ge", "Si", "Si", "Si", "Ge", "Si", "Ge", "Ge", "Ge", "Ge", "Ge", "Si", "Ge", "Ge", "Ge", "Si", "Si", "Si", "Ge", "Ge", "Ge", "Si"], "positions_A": [[7.84, 7.842, 0.76], [1.947, 7.849, 2.105], [1.942, 1.994, 3.421], [0.001, 1.971, 4.81], [0.022, 0.021, 6.17], [1.851, -0.001, 7.609], [1.959, 1.988, 8.924], [0.002, 1.994, 10.379], [-0.008, 3.912, 0.692], [1.939, 3.904, 2.016], [1.962, 5.843, 3.371], [0.01, 5.869, 4.794], [7.834, 3.901, 6.179], [1.959, 3.921, 7.496], [1.929, 5.848, 8.942], [7.812, 5.84, 10.353], [3.919, 7.846, 0.718], [5.894, 7.841, 2.103], [5.902, 1.985, 3.42], [3.924, 2.083, 4.705], [3.898, 7.824, 6.13], [5.985, 7.806, 7.63], [5.87, 2.014, 8.946], [3.91, 1.989, 10.307], [3.933, 3.908, 0.707], [5.904, 3.913, 2.042], [5.881, 5.852, 3.392], [3.915, 5.753, 4.675], [3.922, 3.931, 6.147], [5.878, 3.947, 7.517], [5.9, 5.823, 8.964], [3.936, 5.845, 10.285], [7.828, 7.804, 11.686], [1.941, 7.826, 13.026], [1.956, 1.95, 14.368], [-0.001, 1.963, 15.712], [0.002, 3.95, 11.75], [1.976, 3.928, 13.048], [1.986, 5.886, 14.378], [-0.01, 5.874, 15.723], [3.922, 7.833, 11.651], [5.892, 7.834, 13.041], [5.876, 1.964, 14.374], [3.915, 1.953, 15.7], [3.911, 3.92, 11.665], [5.857, 3.919, 13.032], [5.845, 5.872, 14.364], [3.923, 5.885, 15.723], [7.804, 0.032, 17.13], [1.967, 0.003, 18.518], [1.989, 1.991, 19.917], [7.809, 1.958, 21.305], [0.025, 0.012, 22.703], [1.976, 0.03, 24.028], [1.99, 1.931, 25.416], [0.001, 1.958, 26.773], [0.018, 3.886, 17.136], [1.971, 3.913, 18.508], [1.984, 5.843, 19.918], [7.835, 5.876, 21.342], [7.805, 3.905, 22.702], [1.974, 3.888, 24.028], [1.99, 5.908, 25.421], [7.833, 5.88, 26.829], [3.947, 0.008, 17.1], [5.865, 0.031, 18.532], [5.846, 1.929, 19.92], [3.942, 1.958, 21.303], [3.894, 0.009, 22.646], [5.862, 0.025, 24.034], [5.848, 1.987, 25.417], [3.919, 1.962, 26.771], [3.895, 3.912, 17.089], [5.861, 3.887, 18.541], [5.851, 5.91, 19.918], [3.919, 5.877, 21.328], [3.951, 3.908, 22.646], [5.863, 3.892, 24.033], [5.847, 5.845, 25.421], [3.923, 5.875, 26.823], [7.8, 0.016, 28.247], [1.985, 0.006, 29.603], [1.994, 1.981, 31.02], [7.81, 1.943, 32.401], [0.03, 3.904, 28.238], [1.974, 3.911, 29.617], [1.996, 5.853, 31.012], [7.838, 5.892, 32.422], [3.957, 0.014, 28.173], [5.853, 0.031, 29.634], [5.847, 1.934, 31.016], [3.947, 1.982, 32.402], [3.89, 3.905, 28.185], [5.865, 3.887, 29.628], [5.845, 5.905, 31.012], [3.922, 5.854, 32.429]]}, "run_times": ["r²SCAN+rVV10 relaxation of a strained layer in VASP, 2 runs (32 atoms): 1,044 to 1,211 s each on 16 vCPUs (AMD EPYC, Intel Xeon).", "r²SCAN and HSE06 levels of a strained layer in VASP, 2 runs (32 atoms): 1,220 to 1,340 s each on 16 vCPUs (AMD EPYC).", "r²SCAN levels of a strained layer, without and with spin–orbit coupling, in VASP, 2 runs (32 atoms): 313 to 420 s each on 16 vCPUs (AMD EPYC).", "r²SCAN relaxation of the superlattice in VASP (96 atoms): 1,352 s on 60 vCPUs (Intel Xeon)."]}